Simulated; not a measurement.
{"formula": "YScPtCu", "space_group": "Amm2", "property": "electric field gradients and quadrupole couplings", "method": {"name": "r²SCAN", "program": "dft", "known_error": "These runs use's own PAW data, which differ from the ground state's."}, "notes": ["The gradients are for atoms at rest. Vzz is the tensor's principal value of largest size. A coupling is the size of eQVzz/h, for the isotope's tabulated quadrupole moment Q (Stone, IAEA, INDC(NDS)-0833, 2021).", "Spin–orbit coupling is left out, which can move the gradients at and beside Pt. In our tests it moved some heavy elements' by next to nothing, and Bi's in Bi₂Se₃ by over half.", "We haven't compared a gradient at Pt with measurement, so the known error doesn't cover it."], "caution": "Some of these results are doubtful; see the notes after them.", "structure": {"cell": {"a": 4.266, "b": 3.624, "c": 10.371}, "sites": [["Y", "2a", 0, 0, 0], ["Sc", "2b", 0.5, 0, 0.2801], ["Pt", "2a", 0, 0, 0.7237], ["Cu", "2b", 0.5, 0, 0.5679]], "relaxed_in": "r²SCAN", "starting_structure": "a calculated one from the Alexandria database"}, "values": {"sites": {"Y": {"Vzz_1e21_V_per_m2": -3.78, "asymmetry": 0.08}, "Sc": {"Vzz_1e21_V_per_m2": 1.97, "asymmetry": 0.07, "isotope": "45Sc", "quadrupole_coupling_size_MHz": 10.5, "highest_NQR_line_MHz": 2.24}, "Pt": {"Vzz_1e21_V_per_m2": -18.7, "asymmetry": 0.45, "Vzz_axis": "along a"}, "Cu": {"Vzz_1e21_V_per_m2": 5.04, "asymmetry": 0.06, "isotope": "63Cu", "quadrupole_coupling_size_MHz": 26.8, "highest_NQR_line_MHz": 13.4}}}, "ground_state": {"method": "r²SCAN", "program": "dft", "energy_above_hull_meV_per_atom": 55, "magnetic_order": "none"}, "notes_on_the_results": {"notes": ["By Löwdin's projections in the DFT code, Pt's d orbitals hold 9.07 electrons, and dxy + dx²−y² − (dxz + dyz)/2 − dz² is +0.01, with z along the axis of Vzz. These counts move charge from anions to cations, so they compare only between sites with like neighbours, and to about 0.03 electron. A positive imbalance makes Vzz more positive, but uneven p orbitals, which aren't counted, often outweigh it.", "The gradient at Pt is what is left of large parts that cancel.", "At Y, Sc and Cu, a coarser mesh of k-points may change the gradient by up to a quarter, or by 0.04 × 10²¹ V/m² where it is small."]}, "run_times": {"this_property": ["r²SCAN single point with electric field gradients (4 atoms, 12,800 k-points): 2.5 min on 16 vCPUs (Intel Xeon).", "r²SCAN single point with electric field gradients on a coarser k-mesh as a check (4 atoms, 5,040 k-points): 3.2 min on 4 vCPUs (Intel Xeon).", "r²SCAN single point (4 atoms, 2,560 k-points): 36 s on 4 vCPUs (AMD EPYC).", "Together these used 55 vCPU-minutes."]}}